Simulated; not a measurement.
{"formula": "Y6NiCu2", "space_group": "Immm", "property": "orbital make-up of the electronic states", "method": {"name": "r²SCAN, with Löwdin's projections of the states", "program": "our DFT code", "known_error": "In our tests on 61 crystals, our DFT code and VASP agreed within 0.05 eV on a centre and 1 point on a share nine times in ten, but another choice of orbitals often changes a share by 10 to 60% of itself, and typically moves a centre by 0.1 eV, or by 0.3 for an early metal's d and 0.7 for a metal's p."}, "notes": ["Our DFT code projects the states on free atoms' orbitals, made orthogonal by Löwdin's method, and our own script averages over energy, so counts and shares are approximate.", "A shell's centre is the mean energy of the middle 80% of its filled states, over all its element's atoms, and its marks are the means around their 10% and 90% points. Its count includes its share of the bonds, so a formally empty shell has one too.", "Energies are from the Fermi level, and states are counted down to −12 eV, or −17 for Y 4d. A shell may have gaps between its marks, so its centre is a mean and needn't be a level. Weight in a distant band can pull a mark far out, and the centre too.", "Densities of states are of both spins, and are converged to about 5%, except beside narrow peaks and in dips. Those at the Fermi level are averaged over about 0.1 eV, so beside a steep edge they take in its tail.", "The rest of the states lies in shells that aren't named, such as most elements' outer s, or in no orbital, as between the atoms. Most metals' empty p shells aren't projected on, so their neighbours' counts and shares take in part of that weight.", "The d shell of Y is wide enough to take in part of the neighbours' states, so its weight in the filled states and at the Fermi level can be too high.", "The remaining notes are on the crystal's structure and ground state.", "r²SCAN can give a metal moments that are too large, or that the real one lacks, and can choose the wrong order."], "structure": {"cell": {"a": 9.638, "b": 9.557, "c": 9.633}, "sites": [["Y", "8l", 0, 0.3282, 0.3012], ["Y", "8m", 0.1735, 0, 0.2568], ["Y", "8n", 0.1815, 0.2605, 0], ["Ni", "2a", 0, 0, 0], ["Ni", "2d", 0.5, 0, 0.5], ["Cu", "4e", 0.3483, 0, 0], ["Cu", "4h", 0, 0.1184, 0.5]], "relaxed_in": "r²SCAN", "starting_structure": "a calculated one from the Alexandria database"}, "values": {"filled_shells": {"Y 4d": {"electrons_per_atom": 2.1, "centre_eV": -1.4, "lower_mark_eV": -3.5, "upper_mark_eV": -0.2}, "Ni 3d": {"electrons_per_atom": 8.8, "centre_eV": -1.82, "lower_mark_eV": -2.3, "upper_mark_eV": -1.2}, "Cu 3d": {"electrons_per_atom": 9.7, "centre_eV": -3.43, "lower_mark_eV": -3.9, "upper_mark_eV": -2.8}}, "states_at_the_fermi_level_per_eV_per_atom": 0.87, "mean_states_per_eV_per_atom_in_ranges_from_the_fermi_level": {"−1.5 to 0 eV": 0.82, "−0.3 to 0 eV": 0.85, "0 to 0.3 eV": 0.8, "0 to 1.5 eV": 1.13}, "shares_at_the_fermi_level_percent": {"Y 4d": 70, "Ni 3d": 5, "Cu 3d": 2, "the rest": 23}, "states_at_the_fermi_level_per_eV_per_atom_of_its_element": {"Y 4d": 0.92, "Ni 3d": 0.41, "Cu 3d": 0.089}}, "ground_state": {"method": "r²SCAN", "program": "our DFT code", "energy_above_hull_meV_per_atom": 68, "magnetic_order": "ferromagnetic"}, "notes_on_the_results": {"notes": ["Within 1.5 eV of the Fermi level the density of states, per eV and atom and averaged over about 0.1 eV, is highest (1.49) at +1.35 eV. Within 1.5 eV of the Fermi level it is lowest (0.56) at −1.30 eV."]}, "run_times": {"this_property": ["Our DFT code, r²SCAN single point with density of states (18 atoms, 6×6×6 k-mesh, 10×10×10 k-mesh for the density of states, spin-polarised): 4.4 min on 16 vCPUs (Intel Xeon)."]}}